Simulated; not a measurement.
{"formula": "Y3RuCu2", "space_group": "P4/mmm", "property": "orbital make-up of the electronic states", "method": {"name": "r²SCAN, with Löwdin's projections of the states", "program": "our DFT code", "known_error": "In our tests on 61 crystals, our DFT code and VASP agreed within 0.05 eV on a centre and 1 point on a share nine times in ten, but another choice of orbitals often changes a share by 10 to 60% of itself, and typically moves a centre by 0.1 eV, or by 0.3 for an early metal's d and 0.7 for a metal's p."}, "notes": ["Our DFT code projects the states on free atoms' orbitals, made orthogonal by Löwdin's method, and our own script averages over energy, so counts and shares are approximate.", "A shell's centre is the mean energy of the middle 80% of its filled states, over all its element's atoms, and its marks are the means around their 10% and 90% points. Its count includes its share of the bonds, so a formally empty shell has one too.", "Energies are from the Fermi level, and states are counted down to −12 eV, or −17 for Y 4d. A shell may have gaps between its marks, so its centre is a mean and needn't be a level. Weight in a distant band can pull a mark far out, and the centre too.", "Densities of states are of both spins, and are converged to about 5%, except beside narrow peaks and in dips. Those at the Fermi level are averaged over about 0.1 eV, so beside a steep edge they take in its tail.", "The rest of the states lies in shells that aren't named, such as most elements' outer s, or in no orbital, as between the atoms. Most metals' empty p shells aren't projected on, so their neighbours' counts and shares take in part of that weight.", "The d shell of Y is wide enough to take in part of the neighbours' states, so its weight in the filled states and at the Fermi level can be too high."], "values": {"filled_shells": {"Y 4d": {"electrons_per_atom": 2.2, "centre_eV": -2.02, "lower_mark_eV": -3.9, "upper_mark_eV": -0.3}, "Ru 4d": {"electrons_per_atom": 7.5, "centre_eV": -1.78, "lower_mark_eV": -2.9, "upper_mark_eV": -1.0}, "Cu 3d": {"electrons_per_atom": 9.7, "centre_eV": -3.2, "lower_mark_eV": -3.6, "upper_mark_eV": -2.7}}, "states_at_the_fermi_level_per_eV_per_atom": 0.57, "mean_states_per_eV_per_atom_in_ranges_from_the_fermi_level": {"−1.5 to 0 eV": 0.76, "−0.3 to 0 eV": 0.56, "0 to 0.3 eV": 0.6, "0 to 1.5 eV": 0.65}, "shares_at_the_fermi_level_percent": {"Y 4d": 55, "Ru 4d": 10, "Cu 3d": 6, "the rest": 29}, "states_at_the_fermi_level_per_eV_per_atom_of_its_element": {"Y 4d": 0.63, "Ru 4d": 0.33, "Cu 3d": 0.094}}, "structure": {"cell": {"a": 3.431, "c": 10.397}, "sites": [["Y", "1a", 0, 0, 0], ["Y", "2g", 0, 0, 0.3405], ["Ru", "1d", 0.5, 0.5, 0.5], ["Cu", "2h", 0.5, 0.5, 0.168]], "relaxed_in": "r²SCAN", "starting_structure": "a calculated one from the Alexandria database"}, "ground_state": {"method": "r²SCAN", "program": "our DFT code", "energy_above_hull_meV_per_atom": 6, "magnetic_order": "none"}, "notes_on_the_results": {"notes": ["Within 1.5 eV of the Fermi level the density of states, per eV and atom and averaged over about 0.1 eV, is highest (1.43) at −1.45 eV. Within 1.5 eV of the Fermi level it is lowest (0.35) at +1.45 eV."]}, "run_times": {"this_property": ["Our DFT code, r²SCAN single point with density of states (6 atoms, 400 k-points, 2,527-point k-mesh for the density of states): 37 s on 4 vCPUs (AMD EPYC)."]}}